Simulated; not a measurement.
{"formula": "Nb6VSn", "space_group": "Cmmm", "property": "optical response and colour of a metal", "method": {"name": "r²SCAN", "program": "dft", "known_error": "In our tests on 21 metals, its reflectance near 633 nm missed the measured one by 4 percentage points in the median, but by 19 to 28 in copper, TiN and AuAl₂, and in an earlier test by 38 in VN."}, "notes": ["The spectrum is that of independent particles, without local fields or spin–orbit coupling. The free electrons' damping isn't calculated, but taken as 0.1 eV. The transitions between bands are smeared by 0.1 eV, and their lifetimes, which would smooth peaks and dips, are left out.", "A reflectance is a flat surface's at normal incidence, and the colour is that of its mirror reflection in daylight. They and ε are means over polarisations. The film is free-standing and has that mean ε, and the sunlight is AM1.5G. The sphere is far smaller than the wavelength, and a value for a range is a mean over photon energy.", "The lowest plasmon is taken as the first energy at which ε₁ rises through zero with an ε₂ under 2, or under 5 if that zero is sharp. The strongest peak of energy loss can lie far higher. Over 8 eV ε₁ often grazes zero, so the plasmon can be many eV wide, and another zero could have counted. Its energy hasn't been tested against measurement."], "structure": {"cell": {"a": 6.759, "b": 9.277, "c": 4.548}, "sites": [["Nb", "4e", 0.25, 0.25, 0], ["Nb", "4h", 0.2171, 0, 0.5], ["Nb", "4j", 0, 0.2602, 0.5], ["V", "2a", 0, 0, 0], ["Sn", "2b", 0.5, 0, 0]], "relaxed_in": "r²SCAN", "starting_structure": "a calculated one from the Alexandria database"}, "values": {"unscreened_plasma_energy_of_free_electrons_eV": 3.4, "least_unscreened_plasma_energy_over_polarisations_eV": 3.06, "polarisation_of_plasmon_and_onset": "along a", "lowest_plasmon_eV": 20.57, "interband_onset_eV": null, "reflectance_percent": {"450 nm": 54, "550 nm": 57, "633 nm": 61, "650 nm": 61}, "permittivity_at_633_nm": {"ε1": -3.3, "ε2": 27}, "interband_ε2": {"0.5 eV": 111, "0.75 eV": 71, "1 eV": 53, "1.25 eV": 49, "1.5 eV": 36, "2 eV": 27, "3 eV": 19, "5 eV": 14}, "plasmonic_quality_−ε1/ε2_at_633_nm": 0.12, "colour_CIELAB": {"L*": 81, "a*": 1, "b*": 4, "C*": 4}, "sunlight_absorbed_by_an_opaque_piece_percent": 37, "daylight_through_a_10_nm_film_percent": 18, "width_of_hyperbolic_range_eV": 0.0, "absorption_of_a_small_sphere_in_water_um2_per_um3": {"400 to 700 nm": 12, "700 to 1350 nm": 3.5}, "mean_interband_ε2_from_800_to_2500_nm": 60}, "ground_state": {"method": "r²SCAN", "program": "dft", "energy_above_hull_meV_per_atom": 62, "magnetic_order": "none"}, "notes_on_the_results": {"notes": ["The free electrons' plasma energy is 3.40 eV (4.0 along a, 3.1 along b and 3.1 along c). The plasmon is given for light polarised along a, where the crystal conducts best. That polarisation's ε₁ first rises through zero at 0.94 eV, but with an ε₂ of 59 that is too damped to count as a plasmon. The lowest zero that is sharp, or has little loss, is the plasmon at 20.57 eV.", "For light polarised along a, the ε₂ of the transitions between bands is already over 1 at 0.3 eV, the lowest energy that is looked at, so no onset is given. A clear window, in which it stays under 1 just above the plasmon, is looked for only where the plasmon lies under 5 eV.", "The absorption of a small sphere of it in water has no strong, clear peak between 0.5 and 5 eV, but rises to 35 μm² per μm³ by 5 eV. The sphere's plasmon needs ε₁ near −3.5 and a small ε₂.", "From 2.73 eV to 3.26 eV, ε₁ is negative for one polarisation and positive for another, and that is the widest of several such stretches. But to count as hyperbolic it has to be larger in size than ε₂ in both, and no such range is 0.05 eV wide. Within that stretch it comes nearest at 2.88 eV, where ε is −1.6 + 21i along a, −1.0 + 20i along b and 2.0 + 20i along c."]}, "run_times": {"this_property": ["r²SCAN single point with independent-particle optics (8 atoms, 420 k-points, 210-point k-mesh for the optics, 132 bands, k·p interpolation between the k-points): 2.2 min on 4 vCPUs (Intel Xeon)."]}}